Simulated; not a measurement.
{"formula": "La2Ag2In3", "space_group": "Cmcm", "property": "optical response and colour of a metal", "method": {"name": "r²SCAN", "program": "dft", "known_error": "In our tests on 21 metals, its reflectance near 633 nm missed the measured one by 4 percentage points in the median, but by 19 to 28 in copper, TiN and AuAl₂, and in an earlier test by 38 in VN."}, "notes": ["The spectrum is that of independent particles, without local fields or spin–orbit coupling. The free electrons' damping isn't calculated, but taken as 0.1 eV. The transitions between bands are smeared by 0.1 eV, and their lifetimes, which would smooth peaks and dips, are left out.", "A reflectance is a flat surface's at normal incidence, and the colour is that of its mirror reflection in daylight. They and ε are means over polarisations. The film is free-standing and has that mean ε, and the sunlight is AM1.5G. The sphere is far smaller than the wavelength, and a value for a range is a mean over photon energy.", "r²SCAN puts the filled d bands of Ag too high, so any transitions from them begin too low, in a true metal by some tenths of an eV. r²SCAN misplaces the f levels of La, so the transitions from or to them are unreliable.", "The lowest plasmon is taken as the first energy at which ε₁ rises through zero with an ε₂ under 2, or under 5 if that zero is sharp. The strongest peak of energy loss can lie far higher. Over 8 eV ε₁ often grazes zero, so the plasmon can be many eV wide, and another zero could have counted. Its energy hasn't been tested against measurement."], "structure": {"cell": {"a": 4.694, "b": 20.502, "c": 7.742}, "sites": [["La", "4c", 0, 0.0544, 0.25], ["La", "4c", 0, 0.8395, 0.25], ["Ag", "8f", 0, 0.3097, 0.5591], ["In", "4c", 0, 0.2235, 0.25], ["In", "8f", 0, 0.4374, 0.0685]], "relaxed_in": "r²SCAN", "starting_structure": "a calculated one from the Alexandria database"}, "values": {"unscreened_plasma_energy_of_free_electrons_eV": 2.65, "least_unscreened_plasma_energy_over_polarisations_eV": 2.29, "polarisation_of_plasmon_and_onset": "along a", "lowest_plasmon_eV": 11.4, "interband_onset_eV": null, "reflectance_percent": {"450 nm": 48, "550 nm": 55, "633 nm": 56, "650 nm": 56}, "permittivity_at_633_nm": {"ε1": -2.2, "ε2": 20}, "interband_ε2": {"0.5 eV": 65, "0.75 eV": 34, "1 eV": 20, "1.25 eV": 20, "1.5 eV": 24, "2 eV": 19, "3 eV": 7.7, "5 eV": 7.5}, "plasmonic_quality_−ε1/ε2_at_633_nm": 0.11, "colour_CIELAB": {"L*": 79, "a*": -1, "b*": 7, "C*": 7}, "sunlight_absorbed_by_an_opaque_piece_percent": 45, "daylight_through_a_10_nm_film_percent": 27, "width_of_hyperbolic_range_eV": 0.0, "absorption_of_a_small_sphere_in_water_um2_per_um3": {"400 to 700 nm": 22, "700 to 1350 nm": 6.1}, "mean_interband_ε2_from_800_to_2500_nm": 29}, "ground_state": {"method": "r²SCAN", "program": "dft", "energy_above_hull_meV_per_atom": 68, "magnetic_order": "none"}, "notes_on_the_results": {"notes": ["The free electrons' plasma energy is 2.65 eV (3.1 along a, 2.3 along b and 2.5 along c). The plasmon is given for light polarised along a, where the crystal conducts best. That polarisation's ε₁ first rises through zero at 1.23 eV, but with an ε₂ of 18 that is too damped to count as a plasmon. The lowest zero that is sharp, or has little loss, is the plasmon at 11.40 eV.", "Up to 8 eV, the mean ε₂ of the transitions between bands has a local peak of 10 at 3.8 eV. For light polarised along a, the ε₂ of the transitions between bands is already over 1 at 0.3 eV, the lowest energy that is looked at, so no onset is given. A clear window, in which it stays under 1 just above the plasmon, is looked for only where the plasmon lies under 5 eV.", "At 633 nm, by axis, ε is −1.0 + 18i along a, −7.7 + 19i along b and 2.0 + 22i along c. Depending on the polarisation, it reflects 53% along a, 62% along b and 54% along c, a contrast of 9 points.", "Between 0.5 and 5 eV, a small sphere of it in water absorbs with its most prominent peak at 3.08 eV, where its cross-section for each volume is 38 μm² per μm³ and ε is −1.1 + 7.5i for the polarisation that absorbs most. By 5 eV that cross-section has risen further, to 71. The sphere's plasmon needs ε₁ near −3.5 and a small ε₂.", "From 1.60 eV to 2.04 eV, ε₁ is negative for one polarisation and positive for another, and that is the widest of several such stretches. But to count as hyperbolic it has to be larger in size than ε₂ in both, and no such range is 0.05 eV wide. Within that stretch it comes nearest at 1.78 eV, where ε is −0.72 + 19i along a, −7.8 + 27i along b and 6.0 + 21i along c."]}, "run_times": {"this_property": ["r²SCAN single point with independent-particle optics (14 atoms, 162 k-points, 251 bands, k·p interpolation between the k-points): 9.4 min on 4 vCPUs (Intel Xeon)."]}}